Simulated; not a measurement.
{"formula": "Si2O3Cl2", "space_group": "R-3", "property": "band gap", "method": {"name": "HSE06, without phonons or spin–orbit coupling, but for the values that name the coupling", "program": "dft", "known_error": "In our tests on crystals of molecules or rare-gas atoms, HSE06's gap was 2 to 4.6 eV narrower than our G₀W₀'s and 3.8 narrower than one measured band gap, though 0.3 above one edge of absorption."}, "values": {"band_gap_eV": 7.32, "gap_type": "direct", "valence_top_at": "Γ", "conduction_bottom_at": "Γ", "least_direct_gap_eV": 7.32, "band_gap_with_spin_orbit_eV": 7.31}, "structure": {"cell": {"a": 12.051, "c": 12.856}, "sites": [["Si", "6c", 0, 0, 0.2093], ["Si", "18f", 0.0077, 0.2135, 0.0694], ["O", "18f", 0.0049, 0.1287, 0.1674], ["O", "18f", 0.0807, 0.5458, 0.6646], ["Cl", "6c", 0, 0, 0.3653], ["Cl", "18f", 0.0256, 0.3164, 0.4533]], "relaxed_in": "r²SCAN+rVV10", "starting_structure": "a measured one from the Crystallography Open Database"}, "ground_state": {"method": "r²SCAN+rVV10", "program": "dft", "energy_above_hull_meV_per_atom": 34, "band_gap_eV": 6.27, "magnetic_order": "none"}, "notes_on_the_results": {"notes": ["The gap with spin–orbit coupling is HSE06's, less the 0.01 eV that the coupling takes from the gap in r²SCAN on this structure.", "The remaining notes are on the crystal's structure and ground state.", "Its volume ends 5% smaller than in the measured structure from which it began. The calculation leaves out thermal and zero-point expansion."]}, "run_times": {"this_property": ["HSE06 single point with band energies (28 atoms, 3×3×3 k-mesh, bands at 3 k-points): 39 s on 16 vCPUs (AMD EPYC).", "r²SCAN single point (28 atoms, 3×3×3 k-mesh): 10 s on 4 vCPUs (AMD EPYC).", "r²SCAN single point (28 atoms, 81 k-points): 8 s on 16 vCPUs (AMD EPYC).", "r²SCAN single point with band energies (28 atoms, 3×3×3 k-mesh, bands at 47 k-points): 9 s on 16 vCPUs (AMD EPYC).", "r²SCAN single point with band energies (28 atoms, 3×3×3 k-mesh, bands at 3 k-points): 11 s on 4 vCPUs (AMD EPYC).", "r²SCAN+SOC single point with band energies (28 atoms, 3×3×3 k-mesh, with a search for the band edges over many further k-points): 17 s on 16 vCPUs (AMD EPYC).", "Together these used 21 vCPU-minutes.", "Of these, the runs added for a study of the band edges with spin–orbit coupling (methods run: r²SCAN, r²SCAN+SOC) used 10 vCPU-minutes.", "A calculation may also rest on runs that weren't added for it."]}}